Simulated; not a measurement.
{"formula": "PbVO3Cl", "space_group": "Pnma", "property": "a U for most anions' p and metals' d shells, and the gap", "method": {"name": "ACBN0, starting from the crystal as relaxed in r²SCAN+rVV10", "program": "Octopus 16.4; Quantum ESPRESSO 7.5", "run_in": "PBEsol+U by ACBN0", "as_run": ["Octopus calculated a U, less its J, for each shell below, from its own orbitals and occupations by ACBN0, self-consistently in PBEsol, without spin or spin–orbit coupling and with no atom moved."], "by_quantity": ["band gap: PBEsol with ACBN0's U's"], "in_general": "ACBN0 gives most anions' p shells and most metals' filled or filling d shells a U, from their Hartree–Fock energy, self-consistently in PBEsol without spin–orbit coupling. Its orbitals aren't orthogonalised, which can change gaps by 1 eV. A magnet starts from its ground state's order, and its orbitals' states aren't searched. On 67 crystals, four magnetic, our tests missed measured gaps by 0.5 eV on average, and by up to 2.4. Octopus calculates the U's and the bands, and Quantum ESPRESSO checks the gap with the same U's. Our own scripts read the gaps from them."}, "notes": ["Octopus calculated a U, less its J, for each shell below, from its own orbitals and occupations by ACBN0, self-consistently in PBEsol, without spin or spin–orbit coupling and with no atom moved.", "The band edges were sought on the k-mesh, and at the ground state's own edges and nearest valleys."], "values": {"band_gap_by_ACBN0_in_eV": 1.57, "mean_U_of_the_most_electronegative_anion's_p_shell_by_ACBN0_in_eV": 5.6}, "structure": {"cell": {"a": 10.026, "b": 5.247, "c": 7.093}, "sites": [["Pb", "4c", 0.1743, 0.25, 0.1051], ["V", "4c", 0.0287, 0.25, 0.5684], ["O", "4c", 0.1404, 0.25, 0.7313], ["O", "8d", 0.0894, 0.0061, 0.3875], ["Cl", "4c", 0.3951, 0.25, 0.4461]], "relaxed_in": "r²SCAN+rVV10", "starting_structure": "a measured one from the Crystallography Open Database"}, "notes_on_the_results": {"notes": ["Hubbard U: Pb 5d 14.56, V 3d 0.69, Cl 3p 1.72, O1 2p 5.57 and O2 2p 5.64 eV. No other shell gets one. A state counts towards a U by its share on that shell, so the U is smaller, often by half, where the shell's band mixes with another.", "Band gap: those U's give 1.57 eV (Quantum ESPRESSO, which checks it, gives 1.58 eV). It is indirect, and the least direct one is 1.64 eV. In plain PBEsol, on the same structure, the gap is 1.99 eV."]}, "run_times": {"this_calculation": ["Octopus, PBEsol ACBN0 self-consistent DFT+U ground state with a second run without U (24 atoms, 16 k-points, 32×42×60 real-space grid): 73 min on 16 vCPUs (AMD EPYC)."]}}